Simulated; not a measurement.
{"formula": "MgSiAs2", "space_group": "I-42d", "property": "point defect", "of": {"defect": "interstitial H"}, "method": {"name": "r²SCAN supercell at one k-point, searched from several starting structures in PBEsol, corrected for its size, and set against HSE06's band edges", "program": "VASP 6.6.1, with our DFT code for the band edges and the permittivity, and pydefect 0.10.1 for the correction", "known_error": "Hydrogen's levels were 0.07 eV from measured ones on average in eight semiconductors; formation energies were 0.5 eV off for Schottky and Frenkel pairs, nearly all in halides, and a like calculation of neutral oxygen vacancies was 0.8 eV off."}, "notes": ["Charges from +1 to −1 were calculated, in a supercell of 48 atoms whose images lie 10.8 Å apart. There, at one k-point, VASP relaxed ten defect structures with PBEsol, and then, with r²SCAN, the best at each charge that the defect held. A relaxation stops, often at its first step in the second functional, once it is predicted to gain under 4 meV more in the first or 8 meV in the second, and that gain is counted. One that runs out of steps may have up to 50 meV left. The size correction (after Kumagai and Oba) uses a static permittivity of 10.7 to 11.0 by axis.", "H₂ is taken as no richer than at 1000 K and 1 bar, and all else is at 0 K.", "Only a few of its possible places were calculated, so a lower one may have been missed. Only the nearest neighbours are listed, so longer bonds may be left out.", "The remaining notes are on the crystal's structure and ground state.", "The gap in r²SCAN is typically 20 to 30% too narrow, by our tests."], "values": {"host_band_gap_eV": 1.81, "stable_charges": [1, -1], "transition_levels": [{"charges": "+1/-1", "above_valence_band_eV": 1.05, "below_conduction_band_eV": 0.75}], "formation_energy_with_fermi_level_at_valence_band_top_eV": {"+1": 0.79, "-1": 2.89}, "formation_energy_with_fermi_level_in_mid_gap_eV": 1.69, "growth_for_these_energies": {"favours_the_defect": "most", "chemical_potentials_from_elements_at_0_K_eV": {"H": -0.71}, "in_equilibrium_with": ["H₂ gas at 1000 K and 1 bar"]}}, "structure": {"cell": {"a": 5.917, "c": 10.686}, "sites": [["Mg", "4a", 0, 0, 0], ["Si", "4b", 0, 0, 0.5], ["As", "8d", 0.2865, 0.25, 0.125]], "relaxed_in": "r²SCAN", "starting_structure": "a calculated one from the Materials Project"}, "ground_state": {"method": "r²SCAN", "program": "our DFT code", "energy_above_hull_meV_per_atom": 0, "magnetic_order": "none"}, "notes_on_the_results": {"notes": ["Aligned by the mean electrostatic potential, HSE06's valence-band top lies 0.22 eV below r²SCAN's, and its conduction-band bottom 0.07 eV above r²SCAN's, whose gap is 1.52 eV with the supercell's settings. Unless it is said below, a deep level stays put while those edges move, so its depth changes by that edge's shift.", "The level (+1/−1) takes more than one electron at once (negative U), and there the charge 0 lies 0.44 eV higher.", "At a charge of +1, it has 1 As at 1.51 Å. At a charge of −1, it has 1 Si at 1.59 Å and 1 Mg at 2.23 Å.", "The following capture's numbers are only for information, and aren't settled, since one of its two states is never stable. At a charge of 0 the defect can capture a hole from the valence-band top, which frees 1.49 eV. The atoms then move, by 3.3 amu^½ Å in mass-weighted distance, and give 1.10 eV to phonons, so the emission peaks at 0.39 eV. Of that relaxation, 0.04 eV is the correction for the cell's size, mostly for the ions' polarisation beyond it. The motion and its forces are only those within the cell. By the forces that set off that motion, the phonons' mean energy is 84 meV, and so the Huang–Rhys factor is 13. That makes the band 0.72 eV wide at half its height in the cold, and 0.74 eV at 300 K. The two states' parabolas cross 0.03 eV up, which is the classical barrier to capture without light. Any error in HSE06's gap passes into these energies. This capture is at the level (+1/0), 1.49 eV above the valence-band top and 0.32 eV below the conduction-band bottom. That isn't among the levels above, since the state at a charge of 0 misses being stable by 0.44 eV where it comes nearest. In that state the electron traps itself. 31% of its orbital is on one As, with 21% on one H and 6% on another As nearby. The first As's bond to H, of 1.51 Å, lengthens by 0.41 Å, its 2 bonds to Si, of 2.41 Å, shorten by between 0.01 and 0.04 Å, and its 2 bonds to Mg, of 2.71 to 3.14 Å, shorten by between 0.04 and 0.43 Å. The As moves 0.24 Å relative to those neighbours.", "With the Fermi level at the valence-band top, the formation energy is 2.28 eV at a charge of 0. By these runs that charge is never stable."]}, "run_times": {"this_property": ["Our DFT code, r²SCAN single point (8 atoms, 75 k-points): 7 s on 4 vCPUs (Intel Xeon).", "Our DFT code, HSE06 single point with band energies (8 atoms, 75 k-points, bands at 3 k-points): 53 s on 16 vCPUs (Intel Xeon).", "Our DFT code, r²SCAN single point with band energies (8 atoms, 5×5×5 k-mesh, bands at 4 k-points): 11 s on 4 vCPUs (Intel Xeon).", "Our DFT code, r²SCAN DFPT Γ-point phonons, permittivity and Born charges with their ground state (8 atoms, 75 k-points, 144-point k-mesh for the field's response in a reduced basis): 3.8 min on 16 vCPUs (Intel Xeon).", "pydefect, finite-size charge corrections, 17 runs: 2 to 4 s each on 4 vCPUs, summing to 51 s.", "Its runs, timed or not, include those on the perfect crystal, and any on an element, but not those behind its hull of competing phases."]}}